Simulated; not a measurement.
{"series": "Fe adatoms on faces of Au", "what_changes": "the face", "about": "These values are gathered from the members' own records, and the series may have further members that aren't given here. A pair of members is compared in the methods that have both. The methods disagree on it if two put it in opposite orders, each by more than any stated margin, and it's otherwise too close to tell if one is within that margin. Signs are counted likewise. A percentage is null where the mean size is within the margin. Agreement between methods doesn't show that they're right.", "quantities": [{"quantity": "barrier for hopping, in the easiest direction, in eV", "methods_and_checks": ["Plane-wave PAW in the DFT code. Sites and paths were searched on a learned potential that was corrected to each member's first method, and were converged in every semilocal one, while any hybrid's values are single points. A barrier for hopping is the highest saddle on the lowest route that was found from the adatom's lowest site to a copy of it, less that site's energy. On flat faces, mostly of metals, r²SCAN+rVV10's barriers have a median error of 26% against 87 measurements, which misses our mark of 20%."], "members": [{"member": "Au(100)", "r²SCAN+rVV10": 1.025, "PBEsol": 1.176, "RPBE": 0.993}, {"member": "Au(111)", "r²SCAN+rVV10": 0.119, "PBEsol": 0.117, "RPBE": 0.086}], "agreement": {"margin": 0.02, "all methods": {"on_each_member's_sign": {"agree": 2, "disagree": 0}, "on_each_pair's_order": {"agree": 1, "disagree": 0}}, "PBEsol against r²SCAN+rVV10": {"on_each_member's_sign": {"agree": 2, "disagree": 0}, "on_each_pair's_order": {"agree": 1, "disagree": 0}, "mean_difference": 0.0745, "mean_absolute_difference_as_percent_of_the_mean_size": 13.4, "mean_absolute_difference_in_changes_between_members_as_percent_of_their_mean_size": 16.9}, "RPBE against r²SCAN+rVV10": {"on_each_member's_sign": {"agree": 2, "disagree": 0}, "on_each_pair's_order": {"agree": 1, "disagree": 0}, "mean_difference": -0.0325, "mean_absolute_difference_as_percent_of_the_mean_size": 5.7, "mean_absolute_difference_in_changes_between_members_as_percent_of_their_mean_size": 0.1}}}, {"quantity": "adsorption energy, in eV", "methods_and_checks": ["Plane-wave PAW in the DFT code. Sites and paths were searched on a learned potential that was corrected to each member's first method, and were converged in every semilocal one, while any hybrid's values are single points. An adsorption energy is from the clean slab and the free atom, and is negative where the atom binds. Against 26 measured adsorption energies of metal atoms, nearly all on metals, r²SCAN+rVV10's median error is 26% (0.53 eV; always guessing the measured median gives 15%), and it binds too strongly in 21. That misses our mark of 10%."], "members": [{"member": "Au(100)", "r²SCAN+rVV10": -3.787, "PBEsol": -4.122, "RPBE": -3.065}, {"member": "Au(111)", "r²SCAN+rVV10": -3.127, "PBEsol": -3.399, "RPBE": -2.43}], "agreement": {"margin": 0.02, "all methods": {"on_each_member's_sign": {"agree": 2, "disagree": 0}, "on_each_pair's_order": {"agree": 1, "disagree": 0}}, "PBEsol against r²SCAN+rVV10": {"on_each_member's_sign": {"agree": 2, "disagree": 0}, "on_each_pair's_order": {"agree": 1, "disagree": 0}, "mean_difference": -0.304, "mean_absolute_difference_as_percent_of_the_mean_size": 8.8, "mean_absolute_difference_in_changes_between_members_as_percent_of_their_mean_size": 9.5}, "RPBE against r²SCAN+rVV10": {"on_each_member's_sign": {"agree": 2, "disagree": 0}, "on_each_pair's_order": {"agree": 1, "disagree": 0}, "mean_difference": 0.709, "mean_absolute_difference_as_percent_of_the_mean_size": 20.5, "mean_absolute_difference_in_changes_between_members_as_percent_of_their_mean_size": 3.8}}}]}